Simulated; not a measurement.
{"formula": "CaO", "space_group": "Fm-3m", "property": "sound speeds, the Debye temperature, and rough estimates of the thermal conductivity", "method": {"name": "Christoffel's equation for sound, starting from the crystal as relaxed in AM05", "program": "VASP 6.6.1", "run_in": "AM05", "by_quantity": ["Debye temperature, longitudinal speed of sound, transverse speed of sound: AM05, from the elastic constants"], "in_general": "The elastic constants, from strained cells in the ground state's own method, give the speeds and the Debye temperature. Cahill's model gives the conductivity of a glass, and Slack's formula a rough one for the crystal, with no scattering calculated and the anharmonicity guessed from Poisson's ratio. In our test on 51 measured crystals, with r²SCAN's elastic constants, Slack's was typically off by a factor of 2.6, either way. The ground state's own program gives the stresses. Our own scripts fit the elastic constants to them, and apply the published formulas."}, "values": {"longitudinal_sound_speed_of_a_polycrystal_in_km/s": 7.94, "shear_sound_speed_of_a_polycrystal_in_km/s": 4.79, "Debye_mean_of_the_sound_speeds_in_km/s": 5.29, "highest_sound_speed_in_any_direction_in_km/s": 7.96, "lowest_sound_speed_in_any_direction_in_km/s": 4.77, "acoustic_impedance_of_a_polycrystal_in_MRayl": 27.1, "Debye_temperature_from_the_elastic_constants_in_K": 660, "least_lattice_thermal_conductivity_at_300_K_by_Cahill's_model_in_W/(m_K)": 1.32, "lattice_thermal_conductivity_at_300_K_by_Slack's_formula_in_W/(m_K)": 73.1}, "structure": {"cell": {"a": 4.778}, "sites": [["Ca", "4a", 0, 0, 0], ["O", "4b", 0.5, 0.5, 0.5]], "relaxed_in": "AM05", "starting_structure": "a measured one from the Crystallography Open Database"}, "notes_on_the_results": {"notes": ["Sound, from the elastic constants by VASP's AM05: in a polycrystal 7.94 km/s lengthwise and 4.79 in shear, from a bulk modulus of 111 GPa, a shear modulus of 78.3 GPa and a density of 3.42 g/cm³. Its acoustic impedance is 27.1 MRayl.", "The three waves' speeds in km/s are 7.96, 4.77 and 4.77 along a. Over all directions they range from 4.77 to 7.96.", "Debye temperature: 660 K, from a mean speed of 5.29 km/s, which is over the single crystal's directions and weights the slowest waves most.", "Cahill's model gives 1.32 W/(m K) at 300 K for the conductivity that its lattice would have as a glass, which is roughly the least that it could have.", "Slack's formula gives 73 W/(m K) at 300 K, for 2 atoms in the primitive cell and a Grüneisen parameter of 1.34, which is only guessed from Poisson's ratio, 0.21. No scattering of phonons was calculated."]}, "run_times": {"this_calculation": ["The learned potential PET-OMat, finite-difference Hessian to precondition DFT's relaxation, 2 runs (2 atoms): 1 s each on 4 vCPUs (AMD EPYC).", "VASP, AM05 relaxation in a fixed cell for the elastic constants, 2 runs (2 atoms, 9×9×9 k-mesh, 1 step): 8 to 9 s each on 16 vCPUs.", "Together these used 4.7 vCPU-minutes."]}}